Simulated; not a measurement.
{"formula": "CaLa9Cr5Ti5O30", "space_group": "P1", "property": "relaxed structure and formation energy", "method": {"name": "r²SCAN+U (U = 1 eV on Cr and 1.4 eV on Ti)", "program": "dft", "known_error": "On oxides and halides with a U in our tests, it missed measured formation enthalpies by 0.03 eV per atom and volumes by 1% on average. Its competing phases and elements may have used any of our builds. Put on one zero, their energies agreed within 0.13 meV per atom in nine of ten, but about one magnetic run in fifty ended in another state."}, "notes": ["A learned potential took the relaxation's first steps, and DFT finished it. No distortion of lower symmetry was looked for, except any that an order of spins or orbitals brings, so the crystal may be unstable against one.", "The hull is built from a list of measured and predicted phases of these elements, in the same method. Most of those were relaxed by a learned potential and then loosely by DFT, which in a few left the potential's cell as it was.", "The energies of the metals with a U, and of O₂, F₂ and Cl₂, each have a shift that is fitted to measured formation enthalpies.", "A label such as La1 counts that element's sites, in the structure's order.", "The formation energy is relative to fcc Ca, double hcp La, Cr's fitted energy, Ti's fitted energy and O₂'s fitted energy.", "In our tests on oxides, the gap in r²SCAN with a U missed measured ones by 0.5 eV on average, and was about as often too wide as too narrow.", "r²SCAN+U can choose the wrong magnetic order, or give one to a crystal that really has none."], "caution": "Some of these results are doubtful; see the notes after them.", "values": {"formation_energy_eV_per_atom": -3.368, "energy_above_hull_meV_per_atom": 17, "band_gap_eV": 0.92, "gap_is_direct": false, "least_direct_gap_eV": 0.99, "density_g_per_cm3": 6.25, "volume_Å3_per_atom": 12.05, "magnetic_order": "ferrimagnetic", "kind_of_order_is_decided_in_this_method": false, "net_moment_μB_per_formula_unit": 1.0, "dimensions_of_bonding": 3, "is_polar": true, "nearest_neighbours_Å": {"Ti–O": 1.9, "Cr–O": 1.95, "La–O": 2.35, "Ca–O": 2.4}, "neighbours": {"Ca": "12 O (5 at 2.40 to 2.48 and 7 at 2.84 to 3.19 Å) [distorted CaO₁₂ cuboctahedron]", "La1, La4, La8 and La9": "11 O at 2.35 to 3.10 Å [more O from 3.20 Å]", "La2, La5 and La7": "12 O at 2.37 to 3.22 Å [distorted LaO₁₂ cuboctahedron]", "La3 and La6": "10 O at 2.37 to 3.05 Å [2 more O at 3.14 to 3.20 Å]", "Cr1, Cr2, Cr3, Cr4 and Cr5": "6 O at 1.95 to 2.01 Å [CrO₆ octahedron]", "Ti1, Ti2, Ti3 and Ti4": "6 O at 1.95 to 2.07 Å [TiO₆ octahedron, angles 86 to 95°]", "Ti5": "6 O at 1.90 to 2.01 Å [TiO₆ octahedron, angles 85 to 93°]", "O1, O5, O18 and O24": "1 Cr at 1.96 to 2.01 Å, 1 Ti at 2.02 to 2.07 Å (Cr–O–Ti 152 to 156°) and 3 La (1 at 2.35 to 2.44 and 2 at 2.76 to 2.83 Å)", "O2": "1 Ti at 1.98 Å, 1 Cr at 1.99 Å (Ti–O–Cr 159°), 1 Ca at 2.48 Å and 3 La (1 at 2.50, 1 at 3.00 and 1 at 3.07 Å)", "O3, O8, O10, O20 and O27": "1 Cr at 1.95 to 1.98 Å, 1 Ti at 2.00 to 2.07 Å (Cr–O–Ti 158 to 163°) and 4 La (2 at 2.48 to 2.58 and 2 at 2.91 to 3.06 Å)", "O4 and O11": "2 Ti at 1.95 to 2.04 Å (156 to 157° apart) and 3 La (2 at 2.47 to 2.59 and 1 at 2.98 to 3.01 Å)", "O6, O13, O16, O21 and O30": "2 Cr at 1.98 to 2.01 Å (159 to 162° apart) and 4 La (2 at 2.47 to 2.56 and 2 at 2.97 to 3.06 Å)", "O7 and O25": "2 Ti at 1.95 to 2.07 Å (152 to 153° apart), 2 La (1 at 2.37 to 2.40 and 1 at 2.75 to 2.77 Å) and 1 Ca at 2.84 to 2.90 Å", "O9, O17 and O22": "1 Cr at 1.98 to 1.99 Å, 1 Ti at 2.00 to 2.06 Å (Cr–O–Ti 159 to 160°) and 3 La (2 at 2.48 to 2.56 and 1 at 2.96 to 3.02 Å)", "O12": "2 Ti at 1.95 and 2.06 Å (151° apart), 1 Ca at 2.40 Å and 2 La at 2.80 and 2.84 Å", "O14, O19 and O29": "2 Cr at 1.99 to 2.00 Å (155° apart) and 3 La (1 at 2.39 to 2.41 and 2 at 2.72 to 2.84 Å)", "O15": "2 Ti at 1.90 and 2.05 Å (158° apart), 2 Ca at 2.46 and 3.10 Å and 2 La at 2.49 and 3.13 Å", "O23": "2 Ti at 1.95 and 2.03 Å (160° apart), 1 Ca at 2.44 Å and 3 La (1 at 2.54, 1 at 3.07 and 1 at 3.10 Å)", "O26": "2 Ti at 1.96 and 2.04 Å (158° apart), 3 La (1 at 2.50, 1 at 2.53 and 1 at 3.12 Å) and 1 Ca at 3.08 Å", "O28": "1 Ti at 1.96 Å, 1 Cr at 1.99 Å (Ti–O–Cr 159°), 1 Ca at 2.44 Å and 2 La at 2.56 and 3.01 Å"}, "shortest_distances_of_other_pairs_Å": {"Ca–Cr": 3.29, "Ca–Ti": 3.3, "La–Cr": 3.33, "La–Ti": 3.33, "La–La": 3.81, "Ca–La": 3.81, "Ti–Ti": 3.87, "Cr–Ti": 3.88, "Cr–Cr": 3.89}, "lowest_mixture_of_other_formulas": [{"formula": "La2Ti2O7", "space_group": "P2_1", "share_of_atoms": 0.293, "formation_energy_eV_per_atom": -3.661, "structure_is_from": "the Materials Project"}, {"formula": "LaCrO3", "space_group": "Pnma", "share_of_atoms": 0.267, "formation_energy_eV_per_atom": -3.199, "structure_is_from": "the Materials Project"}, {"formula": "La2TiO5", "space_group": "Pnma", "share_of_atoms": 0.213, "formation_energy_eV_per_atom": -3.719, "structure_is_from": "the Materials Project"}, {"formula": "CaLaCrTiO6", "space_group": "Pc", "share_of_atoms": 0.2, "formation_energy_eV_per_atom": -3.325, "structure_is_from": "the Materials Project"}, {"formula": "Cr", "share_of_atoms": 0.027}], "energy_above_that_mixture_meV_per_atom": 17}, "structure": {"cell": {"a": 5.534, "b": 9.611, "c": 12.336, "alpha": 75.16, "beta": 77.86, "gamma": 73.96}, "sites": [["Ca", "1a", -0.0164, 0.0033, 0.0047], ["La", "1a", 0.0061, 0.4969, 0.4977], ["La", "1a", 0.205, 0.8963, 0.6955], ["La", "1a", 0.1928, 0.3958, 0.2028], ["La", "1a", 0.4075, 0.2936, 0.8992], ["La", "1a", 0.3906, 0.8012, 0.4028], ["La", "1a", 0.6, 0.204, 0.5978], ["La", "1a", 0.6038, 0.6881, 0.0974], ["La", "1a", 0.7993, 0.5971, 0.7973], ["La", "1a", 0.8038, 0.0949, 0.2986], ["Cr", "1a", 0.1991, 0.1481, 0.4504], ["Cr", "1a", 0.4, 0.5498, 0.6481], ["Cr", "1a", 0.5985, 0.4457, 0.35], ["Cr", "1a", 0.7983, 0.8487, 0.5498], ["Cr", "1a", 0.8031, 0.3429, 0.0484], ["Ti", "1a", -0.001, 0.7475, 0.2479], ["Ti", "1a", 0.0015, 0.2457, 0.751], ["Ti", "1a", 0.199, 0.648, 0.9485], ["Ti", "1a", 0.4012, 0.0466, 0.1473], ["Ti", "1a", 0.5952, 0.9471, 0.8512], ["O", "1a", 0.0658, 0.4581, 0.9832], ["O", "1a", 0.0643, 0.1685, 0.1108], ["O", "1a", 0.1275, 0.2279, 0.5898], ["O", "1a", 0.0696, 0.661, 0.1065], ["O", "1a", 0.144, 0.4317, 0.7119], ["O", "1a", 0.1327, 0.7225, 0.5879], ["O", "1a", 0.2637, 0.8569, 0.1873], ["O", "1a", 0.269, 0.5654, 0.3107], ["O", "1a", 0.3282, 0.6282, 0.7881], ["O", "1a", 0.2618, 0.0675, 0.3131], ["O", "1a", 0.35, 0.1189, 0.7825], ["O", "1a", 0.3301, 0.8385, 0.9138], ["O", "1a", 0.4645, 0.976, 0.5117], ["O", "1a", 0.4614, 0.2654, 0.3846], ["O", "1a", 0.541, 0.0243, 0.9839], ["O", "1a", 0.4717, 0.471, 0.5079], ["O", "1a", 0.5479, 0.5178, 0.984], ["O", "1a", 0.5365, 0.2333, 0.1137], ["O", "1a", 0.6592, 0.6697, 0.5811], ["O", "1a", 0.6602, 0.3802, 0.7106], ["O", "1a", 0.7334, 0.4242, 0.1896], ["O", "1a", 0.6702, 0.8652, 0.71], ["O", "1a", 0.7305, 0.9263, 0.1867], ["O", "1a", 0.7369, 0.627, 0.3149], ["O", "1a", 0.8563, 0.0624, 0.7786], ["O", "1a", 0.8516, 0.7716, 0.909], ["O", "1a", 0.9212, 0.8287, 0.393], ["O", "1a", 0.8769, 0.2627, 0.9087], ["O", "1a", 0.9409, 0.0274, 0.5188], ["O", "1a", 0.9324, 0.3203, 0.391]], "relaxed_in": "r²SCAN+U (U = 1 eV on Cr and 1.4 eV on Ti)", "before_relaxation": {"source": "a calculated one from the Materials Project", "space_group": "P1", "cell": {"a": 5.57, "b": 9.698, "c": 12.452, "alpha": 75.61, "beta": 77.95, "gamma": 73.77}, "sites": [["Ca", "1a", 0, 0, 0], ["La", "1a", 0.0001, 0.4977, 0.4979], ["La", "1a", 0.1978, 0.8961, 0.696], ["La", "1a", 0.2007, 0.3939, 0.2015], ["La", "1a", 0.4015, 0.2976, 0.9007], ["La", "1a", 0.4014, 0.7983, 0.4028], ["La", "1a", 0.5997, 0.1977, 0.5947], ["La", "1a", 0.5999, 0.6972, 0.0994], ["La", "1a", 0.7988, 0.5971, 0.7962], ["La", "1a", 0.8033, 0.0984, 0.2998], ["Cr", "1a", 0.1998, 0.1477, 0.449], ["Cr", "1a", 0.4013, 0.5456, 0.649], ["Cr", "1a", 0.6002, 0.4487, 0.3481], ["Cr", "1a", 0.7986, 0.8472, 0.5496], ["Cr", "1a", 0.8017, 0.3465, 0.0488], ["Ti", "1a", 0.0008, 0.7501, 0.2465], ["Ti", "1a", 0.0016, 0.2435, 0.7513], ["Ti", "1a", 0.1969, 0.6516, 0.9498], ["Ti", "1a", 0.4057, 0.0449, 0.1464], ["Ti", "1a", 0.5966, 0.9475, 0.8508], ["O", "1a", 0.0555, 0.4705, 0.9851], ["O", "1a", 0.0634, 0.1865, 0.1266], ["O", "1a", 0.085, 0.2386, 0.5872], ["O", "1a", 0.1131, 0.6595, 0.1118], ["O", "1a", 0.1434, 0.4224, 0.7132], ["O", "1a", 0.1483, 0.7113, 0.5718], ["O", "1a", 0.2503, 0.8725, 0.188], ["O", "1a", 0.2562, 0.5852, 0.3251], ["O", "1a", 0.2874, 0.6373, 0.7863], ["O", "1a", 0.3147, 0.0569, 0.3116], ["O", "1a", 0.3374, 0.1108, 0.7729], ["O", "1a", 0.3472, 0.8228, 0.9126], ["O", "1a", 0.4537, 0.9814, 0.5279], ["O", "1a", 0.4614, 0.2694, 0.3839], ["O", "1a", 0.4887, 0.0328, 0.9875], ["O", "1a", 0.5135, 0.453, 0.5136], ["O", "1a", 0.5404, 0.5102, 0.9709], ["O", "1a", 0.5459, 0.2249, 0.1127], ["O", "1a", 0.66, 0.6643, 0.5856], ["O", "1a", 0.6607, 0.3813, 0.7285], ["O", "1a", 0.6858, 0.4426, 0.1828], ["O", "1a", 0.7127, 0.8557, 0.7136], ["O", "1a", 0.7397, 0.9099, 0.1723], ["O", "1a", 0.7447, 0.6273, 0.3124], ["O", "1a", 0.8481, 0.0734, 0.7841], ["O", "1a", 0.862, 0.782, 0.9231], ["O", "1a", 0.8868, 0.8383, 0.3844], ["O", "1a", 0.9157, 0.2548, 0.9115], ["O", "1a", 0.9409, 0.0274, 0.5126], ["O", "1a", 0.9414, 0.3147, 0.3696]]}}, "notes_on_the_results": {"notes": ["Through its 12 O, Ca shares faces with 6 La, 1 Cr and 7 Ti, and corners with 2 Ca and 9 La. Through its 10 to 12 O, each La shares faces with 0 to 2 Ca, 3 to 6 La, 2 to 5 Cr and 1 to 6 Ti, edges with 0 to 2 La, 0 to 2 Cr and 0 to 2 Ti, and corners with 0 to 3 Ca and 6 to 11 La. Through its 6 O, each Cr shares faces with 0 to 1 Ca and 6 to 7 La, edges with 1 to 2 La, and corners with 1 to 4 Cr (Cr–O–Cr 155 to 162°) and 2 to 5 Ti. Through its 6 O, each Ti shares faces with 1 to 2 Ca and 3 to 5 La, edges with 1 to 3 La, and corners with 1 to 4 Cr and 2 to 5 Ti (Ti–O–Ti 151 to 160°).", "No other structure of this formula was found to lie lower.", "The lowest calculated mixture of competing phases rests on the fitted energy of Cr, with which that metal's compounds are usually off by 0.1 eV for each of its atoms, and seldom by over 0.3. Alloys and other metal-rich compounds of Cr are left out in r²SCAN+U, and one of them might lower the mixture.", "The magnetic order is undecided, since the lowest states are too close to rank with confidence.", "Occupations of the d shells' natural orbitals, out of 1 for each spin, with U = 1 eV on Cr and 1.4 eV on Ti: Cr1, majority 0.98 × 3, 0.31, 0.30 and minority 0.24, 0.23, 0.11 × 2, 0.10; Cr2, majority 0.98 × 3, 0.30 × 2 and minority 0.24 × 2, 0.11 × 2, 0.10; Cr3, majority 0.98 × 3, 0.30 × 2 and minority 0.24, 0.23, 0.11, 0.10 × 2; Cr4, majority 0.98 × 3, 0.30 × 2 and minority 0.24, 0.23, 0.11 × 2, 0.10. Other sites are left out.", "The electrons with a U may settle in several states, and this is the lowest that a search found in this cell.", "The band gap is indirect, from the zone-boundary point k = (0.5, 0, 0.5) to Γ. Both edges of the gap belong to the minority spin. The least direct gap within one spin lies at the zone-boundary point k = (0.5, 0, 0.5). Here k is in the reciprocal axes of the conventional cell."]}, "run_times": {"relaxation_and_ground_state": ["The learned potential PET-OMat, first guess at the structure, which DFT may not use (50 atoms): 11 s on 4 vCPUs (AMD EPYC).", "r²SCAN+U single point, 104 runs: from 20 s (50 atoms, 12 k-points, spin-polarised, light settings) to 12 min (100 atoms, 18 k-points, spin-polarised, light settings) on 16 vCPUs, summing to 4.6 h.", "r²SCAN+U search for the lowest filling of the orbitals, 2 runs (50 atoms, 6 k-points, spin-polarised, light settings): 49 s to 22 min each on 16 vCPUs (Intel Xeon).", "r²SCAN+U relaxation, 3 runs (spin-polarised): from 3.7 min (50 atoms, 36 k-points, 8 steps) to 19 min (50 atoms, 36 k-points, 24 steps) on 16 vCPUs, summing to 36 min.", "r²SCAN+U single point with band energies, 2 runs (50 atoms, 80 k-points, spin-polarised): 4.5 min (bands at 131 k-points) and 6.2 min (bands at 44 k-points) on 16 vCPUs.", "Together these used 93 vCPU-hours."]}}